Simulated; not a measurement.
{"formula": "CoAsS", "space_group": "Pmn2_1", "property": "effective masses", "method": {"name": "r²SCAN without spin–orbit coupling or phonons, as the bare bands' conductivity masses, averaged over each edge's carriers at 300 K", "program": "The DFT code and BoltzTraP2 26.3.1", "known_error": "Our tests don't cover masses that fail their checks, or that are from a gap under 0.1 eV."}, "notes": ["Carrier masses, by BoltzTraP2 on the DFT code's bands in r²SCAN without spin–orbit coupling, whose gap is 0.09 eV. They are averaged over the carriers in all of a band edge's valleys at 300 K, with one relaxation time. Below, k is in the reciprocal axes of the conventional cell. The figures in these notes are only a guide, and aren't given as values."], "caution": "Some of these results are doubtful; see the notes after them.", "structure": {"cell": {"a": 3.467, "b": 4.585, "c": 5.546}, "sites": [["Co", "2a", 0, 0.2388, 0], ["As", "2a", 0, 0.4585, 0.3758], ["S", "2a", 0, 0.0512, 0.6258]], "relaxed_in": "r²SCAN", "starting_structure": "a measured one from the Crystallography Open Database"}, "values": {"electron_mass_mₑ": null, "hole_mass_mₑ": null}, "ground_state": {"method": "r²SCAN", "program": "dft", "energy_above_hull_meV_per_atom": 0, "magnetic_order": "none"}, "notes_on_the_results": {"notes": ["Electrons, whose edge lies at the zone-boundary point k = (0.5, 0, 0.5): 0.73 mₑ along c, 0.79 along b and 0.92 along a, with a harmonic mean of 0.81. Their density-of-states mass, with all bands and valleys, is 1.41 mₑ. Two bands meet at the edge.", "Holes, whose edge lies at a point near k = (0, 0.37, 0): 0.33 mₑ along a, 0.45 along b and 0.74 along c, with a harmonic mean of 0.45. Their density-of-states mass, with all bands and valleys, is 0.72 mₑ. At the edge's own wavevector, the next band lies 1.15 eV lower. Among the states within 0.1 eV of the edge, that vertical distance falls to about 0.74 eV.", "With a gap under 0.1 eV the masses are unsure, since a slight error in the levels could close it, or change a light mass greatly.", "The remaining notes are on the crystal's structure and ground state.", "The crystal's relaxation began in space group P2_1 with 6 atoms in the primitive cell, and ended within 0.03 Å of the higher symmetry of space group Pmn2_1.", "In r²SCAN, a gap as narrow as this crystal's is often half the real one, or less."]}, "run_times": {"this_property": ["r²SCAN single point with band energies, 5 runs (6 atoms, 240 k-points): from 10 s (bands at 112 k-points) to 19 s (bands at 320 k-points) on 4 vCPUs (AMD EPYC), summing to 80 s.", "BoltzTraP2, band interpolation and Boltzmann transport (6 atoms, 3 bands, 611 irreducible k-points): 8 s on 4 vCPUs (Intel Xeon).", "Together these used 5.9 vCPU-minutes."]}}